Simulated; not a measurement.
{"material": "amorphous As₁₅Ge₁₀Se₆₉S₆", "family": "selector and phase-change alloys", "design": {"base": "Se", "second": "As", "second_percent": 15, "third": "Ge", "third_percent": 10, "fourth": "S", "fourth_percent": 6}, "nominal_atomic_percent": {"As": 15.0, "Ge": 10.0, "S": 6.0, "Se": 69.0}, "method": "One cell of this glass, which learned potentials quenched from the melt and DFT then relaxed. One cell's values scatter about the glass's. The melts were cooled under a load, which was chosen to bring six trial glasses near their measured densities. So fast a quench leaves more disorder than a real glass has, and the composition may really crystallise or unmix. VASP then calculated the cells in r²SCAN+rVV10 at one k-point, without spin. A cell counts as relaxed if no force is over 0.15 eV/Å. A learned potential proposes how the ions follow a strain or a field, and directions in which it slides are pinned. That can leave one cell's modulus a fifth too high. The moduli are Voigt's averages, an upper bound. Neighbours are counted within 0.4 Å of the sum of their covalent radii but not across four-membered rings, and their means are over the atoms. The mean bond length averages each kind of bond's median. The formation energy is from the elements' crystals and molecules, whose runs had their own cutoff and k-meshes, with no correction. The electrons' responses are plain r²SCAN's. The spectrum is of independent electrons on a finer mesh, with the empty bands raised by HSE06's shift. Tauc's line is fitted where α is 100,000 to 400,000 per cm. The index is at 1550 nm, from that spectrum alone. The index leaves out the defects' absorption, below the Tauc gap or under 0.25 eV in r²SCAN. A nearly gapless cell's index can be a fifth from the others'.", "check_against_measurements": {"summary": "Against measurements on chalcogenide films and glasses, this method's mean error, and its root-mean-square error in a change, were: density 3% low and 4% (32 cases, and 1 with no value); Young's modulus 14% low and 20% (32 cases); index 7% high and 11% (18 cases); dielectric constant κ 4% high and 24% (8 cases, and 2 with no value); Tauc gap 22% low and 29% (27 cases). Over amorphous materials of all sorts, they were 1% high and 2% for 50 bond lengths, and 1% high and 13% for 53 coordination numbers. Between like materials the Tauc gap did no better than predicting no change. There were too few cases to judge dielectric constant κ. No formation energy or thermal conductivity was compared.", "properties": {"density": {"bar": "met", "least_change_taken_as_resolved": "10%"}, "Young's modulus": {"bar": "missed, with an error in a change of 20%, against a bar of 13% and 44% for predicting no change", "least_change_taken_as_resolved": "22%"}, "refractive index": {"bar": "missed, with an error in a change of 11%, against a bar of 3.5% and 22% for predicting no change", "least_change_taken_as_resolved": "13%"}, "mean bond length": {"bar": "missed, with an error in a change of 2.7% among films, against a bar of 2% and 22% for predicting no change", "least_change_taken_as_resolved": "4%"}, "mean coordination number": {"bar": "missed, with an error in a change of 13% (15% among films), against a bar of 10% and 69% for predicting no change", "least_change_taken_as_resolved": "17%"}}, "failed": {"Tauc gap, between like materials": "an error in a change of 29%, against a bar of 9% and 24% for predicting no change"}}, "atoms_in_the_cell": {"As": 16, "Ge": 10, "S": 6, "Se": 71}, "density_g_per_cm3": 4.21, "youngs_modulus_gpa": 15.733, "mean_coordination": 2.35, "mean_bond_length_angstrom": 2.38, "formation_energy_ev_per_atom": -0.051, "static_dielectric_constant": 10.016, "refractive_index": 2.618, "tauc_gap_ev": 1.715, "bulk_modulus_gpa": 11.217, "shear_modulus_gpa": 6.213, "electronic_dielectric_constant": 6.817, "hse06_gap_between_levels_at_gamma_ev": 1.406, "failures": [], "structure_from_the_learned_potential": {"cubic_cell_side_angstrom": 14.473, "positions_angstrom": {"As": [[10.348, 13.481, 5.191], [2.254, 12.489, 6.772], [4.293, 9.685, 1.587], [0.04, 2.914, 5.17], [3.371, 12.998, 2.049], [13.045, 12.677, 7.705], [12.975, 13.856, 0.29], [14.205, 7.637, 12.227], [0.611, 2.68, 9.136], [11.672, 3.345, 7.689], [10.347, 3.163, 11.832], [3.762, 9.469, 11.323], [12.711, 13.172, 11.289], [7.512, 10.206, 0.305], [10.033, 2.27, 3.321], [8.822, 14.434, 0.657]], "Ge": [[12.004, 7.348, 4.195], [12.864, 6.99, 0.805], [4.048, 2.203, 8.867], [8.314, 11.578, 3.75], [8.551, 8.182, 3.078], [3.219, 2.813, 12.2], [6.793, 3.882, 7.211], [9.293, 5.713, 8.398], [1.743, 8.263, 0.391], [5.278, 1.1, 14.429]], "S": [[10.359, 6.36, 10.26], [10.932, 5.538, 6.946], [12.357, 2.436, 5.71], [9.718, 11.587, 7.822], [9.907, 7.829, 4.801], [8.357, 3.712, 8.792]], "Se": [[11.071, 0.143, 3.159], [9.728, 0.507, 9.33], [3.072, 7.123, 11.205], [3.416, 0.579, 13.043], [12.003, 7.745, 13.228], [5.049, 3.236, 10.751], [1.999, 9.542, 2.366], [4.511, 4.397, 4.025], [7.59, 7.206, 7.596], [5.651, 5.888, 7.823], [14.349, 12.341, 9.726], [2.482, 14.446, 5.384], [7.915, 13.475, 5.068], [0.871, 8.213, 5.235], [8.702, 10.796, 12.824], [12.398, 4.37, 12.238], [1.94, 6.909, 9.114], [9.629, 12.686, 9.759], [7.484, 12.342, 1.611], [4.161, 11.658, 0.168], [13.223, 8.517, 10.223], [14.051, 2.548, 2.754], [0.657, 9.623, 13.268], [4.861, 0.428, 2.189], [7.182, 0.107, 13.376], [0.771, 8.926, 9.081], [1.116, 3.628, 11.421], [0.61, 6.162, 0.639], [4.699, 12.286, 3.987], [2.441, 5.302, 3.501], [4.046, 7.865, 14.458], [8.857, 7.226, 11.619], [0.945, 0.812, 2.034], [10.635, 11.361, 4.061], [7.999, 1.71, 2.012], [11.604, 11.874, 14.43], [2.267, 6.438, 5.632], [7.738, 4.068, 5.041], [12.754, 8.735, 2.417], [5.013, 13.648, 10.147], [13.429, 2.267, 12.721], [5.655, 1.81, 7.174], [11.39, 5.254, 1.414], [7.26, 6.373, 2.247], [11.155, 1.455, 13.329], [5.646, 3.476, 0.019], [2.428, 3.603, 7.871], [11.984, 1.153, 9.52], [13.689, 4.484, 8.43], [7.529, 5.415, 12.278], [5.745, 10.56, 8.282], [5.992, 8.616, 11.18], [13.261, 7.613, 6.192], [14.352, 13.178, 2.131], [0.076, 11.603, 6.148], [2.987, 0.154, 9.428], [11.707, 10.641, 7.704], [12.234, 11.003, 12.332], [5.947, 6.236, 4.259], [3.309, 10.893, 5.251], [0.005, 13.721, 12.878], [0.3, 0.692, 6.019], [9.156, 2.146, 5.562], [5.892, 12.932, 8.115], [7.13, 10.664, 10.971], [8.966, 4.123, 13.598], [7.019, 9.636, 4.16], [3.434, 4.17, 14.14], [3.544, 10.181, 8.967], [9.509, 9.143, 1.143], [12.197, 5.059, 3.607]]}}, "structure_relaxed_by_dft": {"cubic_cell_side_angstrom": 14.497, "positions_angstrom": {"As": [[10.384, 13.621, 5.262], [2.301, 12.402, 6.731], [4.408, 9.543, 1.586], [0.097, 2.808, 5.286], [3.382, 12.82, 1.916], [13.046, 12.623, 7.721], [12.961, 13.971, 0.259], [14.146, 7.623, 12.262], [0.604, 2.726, 9.319], [11.674, 3.117, 7.82], [10.399, 3.415, 11.911], [3.718, 9.357, 10.709], [12.682, 13.079, 11.316], [7.57, 10.211, 0.481], [9.95, 2.262, 3.303], [8.789, 14.471, 0.704]], "Ge": [[12.09, 7.316, 4.314], [12.949, 6.897, 0.879], [4.021, 2.329, 8.826], [8.41, 11.613, 3.859], [8.696, 8.262, 3.143], [3.244, 2.866, 12.168], [6.827, 3.999, 7.211], [9.324, 5.816, 8.471], [1.842, 8.178, 0.321], [5.206, 1.03, 14.375]], "S": [[10.291, 6.406, 10.446], [11.027, 5.68, 7.14], [12.444, 2.315, 5.795], [9.705, 11.651, 7.809], [10.01, 7.929, 4.896], [8.328, 3.824, 8.852]], "Se": [[11.033, 0.146, 3.142], [9.707, 0.574, 9.133], [3.031, 7.04, 10.945], [3.365, 0.588, 12.941], [12.001, 7.753, 13.383], [5.108, 3.232, 10.733], [2.078, 9.471, 2.296], [4.633, 4.558, 3.971], [7.643, 7.323, 7.625], [5.675, 6.022, 7.728], [14.389, 12.376, 9.736], [2.538, 14.276, 5.237], [7.953, 13.538, 5.123], [0.923, 8.333, 5.385], [8.598, 10.681, 12.869], [12.461, 4.517, 12.58], [1.647, 7.019, 9.0], [9.431, 12.831, 9.682], [7.53, 12.377, 1.723], [4.382, 11.508, 0.115], [13.098, 8.642, 10.346], [14.153, 2.626, 2.828], [0.738, 9.554, 13.266], [4.737, 0.337, 2.089], [7.159, 0.024, 13.425], [0.592, 9.114, 9.186], [1.156, 3.779, 11.476], [0.677, 6.09, 0.558], [4.695, 12.205, 3.905], [2.627, 5.54, 3.398], [4.159, 7.752, 14.473], [8.789, 7.292, 11.778], [0.975, 0.888, 2.06], [10.727, 11.434, 4.237], [7.87, 1.642, 2.096], [11.465, 12.069, 14.383], [2.343, 6.539, 5.594], [7.852, 4.173, 5.067], [12.888, 8.638, 2.509], [4.764, 13.6, 10.026], [13.389, 2.307, 12.783], [5.594, 1.98, 7.094], [11.541, 5.117, 1.518], [7.394, 6.47, 2.286], [11.117, 1.513, 13.279], [5.679, 3.381, 14.484], [2.333, 3.734, 7.956], [11.997, 1.159, 9.466], [13.516, 4.412, 8.671], [7.466, 5.47, 12.471], [5.901, 10.589, 8.152], [5.96, 8.603, 11.078], [13.36, 7.605, 6.309], [14.351, 13.29, 2.101], [0.056, 11.569, 6.15], [2.875, 0.282, 9.293], [11.651, 10.629, 7.893], [12.264, 10.956, 12.464], [6.154, 6.333, 4.349], [3.377, 10.796, 5.204], [14.432, 13.735, 12.851], [0.336, 0.509, 5.872], [9.18, 2.149, 5.584], [5.543, 12.872, 7.896], [6.924, 10.777, 11.229], [9.029, 4.255, 13.716], [7.111, 9.675, 4.24], [3.496, 4.177, 14.127], [3.871, 9.399, 8.223], [9.681, 9.322, 1.262], [12.201, 5.015, 3.78]]}}, "run_times": ["melt and quench on a learned NEP in LAMMPS, and an anneal on PET-MAD-S 1.6, 6 runs (97 to 103 atoms): 954 to 1,447 s each on 4 vCPUs (AMD EPYC).", "r²SCAN+rVV10 relaxation in VASP, 6 runs (97 to 103 atoms): 759 to 1,291 s each on 16 vCPUs (AMD EPYC, Intel Xeon).", "r²SCAN response to a field in VASP, 4 runs (97 to 103 atoms): 955 to 3,091 s each on 16 vCPUs (AMD EPYC, Intel Xeon).", "r²SCAN+rVV10 force constants in VASP, 4 runs (97 to 103 atoms): 442 to 814 s each on 16 vCPUs (AMD EPYC).", "r²SCAN+rVV10 elastic constants in VASP, with no result: 1,073 s on 16 vCPUs (AMD EPYC).", "HSE06 levels in VASP, 4 runs (97 to 103 atoms): 164 to 250 s each on 16 vCPUs (AMD EPYC).", "r²SCAN optical spectrum in VASP, 4 runs (97 to 103 atoms): 515 to 893 s each on 16 vCPUs (AMD EPYC, Intel Xeon).", "r²SCAN+rVV10 elastic constants in VASP, 5 runs (97 to 103 atoms): 968 to 1,374 s each on 16 vCPUs (AMD EPYC, Intel Xeon)."]}